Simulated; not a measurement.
{"formula": "SrMo2Si2C", "space_group": "P4/mmm", "property": "orbital make-up of the electronic states", "method": {"name": "r²SCAN, with Löwdin's projections of the states", "program": "our DFT code", "known_error": "In our tests on 61 crystals, our DFT code and VASP agreed within 0.05 eV on a centre and 1 point on a share nine times in ten, but another choice of orbitals often changes a share by 10 to 60% of itself, and typically moves a centre by 0.1 eV, or by 0.3 for an early metal's d and 0.7 for a metal's p."}, "notes": ["Our DFT code projects the states on free atoms' orbitals, made orthogonal by Löwdin's method, and our own script averages over energy, so counts and shares are approximate.", "A shell's centre is the mean energy of the middle 80% of its filled states, over all its element's atoms, and its marks are the means around their 10% and 90% points. Its count includes its share of the bonds, so a formally empty shell has one too.", "Energies are from the Fermi level, and states are counted down to −17 eV. A shell may have gaps between its marks, so its centre is a mean and needn't be a level. Weight in a distant band can pull a mark far out, and the centre too.", "Densities of states are of both spins, and are converged to about 5%, except beside narrow peaks and in dips. Those at the Fermi level are averaged over about 0.1 eV, so beside a steep edge they take in its tail.", "The rest of the states lies in shells that aren't named, such as most elements' outer s, or in no orbital, as between the atoms. Most metals' empty p shells aren't projected on, so their neighbours' counts and shares take in part of that weight.", "The empty d shell of Sr is projected on for the shares, and not for the counts.", "The d shell of Sr is wide enough to take in part of the neighbours' states, so its weight at the Fermi level can be too high."], "structure": {"cell": {"a": 4.213, "c": 5.594}, "sites": [["Sr", "1a", 0, 0, 0], ["Mo", "2e", 0, 0.5, 0.5], ["Si", "2h", 0.5, 0.5, 0.2258], ["C", "1b", 0, 0, 0.5]], "relaxed_in": "r²SCAN", "starting_structure": "a calculated one from the Alexandria database"}, "values": {"filled_shells": {"Mo 4d": {"electrons_per_atom": 5.3, "centre_eV": -2.98, "lower_mark_eV": -7.0, "upper_mark_eV": -0.6}, "Si 3p": {"electrons_per_atom": 3.0, "centre_eV": -3.17, "lower_mark_eV": -6.2, "upper_mark_eV": -1.3}, "C 2p": {"electrons_per_atom": 3.2, "centre_eV": -4.12, "lower_mark_eV": -5.8, "upper_mark_eV": -1.9}}, "states_at_the_fermi_level_per_eV_per_atom": 0.41, "mean_states_per_eV_per_atom_in_ranges_from_the_fermi_level": {"−1.5 to 0 eV": 0.51, "−0.3 to 0 eV": 0.36, "0 to 0.3 eV": 0.49, "0 to 1.5 eV": 0.54}, "shares_at_the_fermi_level_percent": {"Mo 4d": 69, "Si 3p": 16, "Sr 4d": 6, "C 2p": 4, "the rest": 5}, "states_at_the_fermi_level_per_eV_per_atom_of_its_element": {"Sr 4d": 0.14, "Mo 4d": 0.85, "Si 3p": 0.19, "C 2p": 0.11}}, "ground_state": {"method": "r²SCAN", "program": "our DFT code", "energy_above_hull_meV_per_atom": 71, "magnetic_order": "none"}, "notes_on_the_results": {"notes": ["Within 1.5 eV of the Fermi level the density of states, per eV and atom and averaged over about 0.1 eV, is highest (0.70) at −1.25 eV. Within 1.5 eV of the Fermi level it is lowest (0.32) at −0.35 eV."]}, "run_times": {"this_property": ["Our DFT code, r²SCAN single point with density of states, 2 runs (6 atoms, 567 k-points, 3,072-point k-mesh for the density of states): 45 s each on 4 vCPUs (Intel Xeon).", "Of these, the runs added for the analysis of the shells (methods run: r²SCAN) used 3.0 vCPU-minutes.", "Of these, the runs added for the analysis of the Fermi level (methods run: r²SCAN) used 3.0 vCPU-minutes.", "A calculation may also rest on runs that weren't added for it."]}}